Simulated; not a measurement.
{"formula": "La2O3", "space_group": "Ia-3", "property": "a dopant's or impurity's charge states, levels and formation energy", "of": {"defect": "Ga on La's site", "site": ["La", "24d", 0.2789, 0, 0.25]}, "series": ["Guests on La's site in La2O3 (Ia-3)", "Ga on La's site in different crystals"], "results": {"r²SCAN": {"method": {"name": "r²SCAN supercell at one k-point, searched from several starting structures in PBEsol, corrected for its size, and set against HSE06's band edges, with the energies of the states that are stable or nearly so from a larger supercell of 160 atoms", "program": "VASP 6.6.1 for the supercells and the alignment of the band edges, and our DFT code for the host's permittivities, gap in HSE06 and competing phases, with our own scripts for the search, the relaxations and the size correction", "known_error": "As it's run here, against 16 measured levels of s and p elements on a site (12 in Si or Ge), this method was 0.09 eV off on average, or 7% of the gap (34% at worst), where guessing mid-gap is 31% off. That passed our mark. It gave no value for 2 more. The tests of the method as it's run here weren't blind: the calculation, and our rules for which values count, were refined after results on those cases had been seen, though nothing was fitted to them. Formation energies were checked only for 8 interstitial 3d metals in Si, and were 0.43 eV (16%) from measured ones on average, and mostly too low.", "formation_energies": "They are VASP's, all lowered by 0.14 eV, which is our DFT code's difference from it on single points at a charge of 0, each with its own elements. That is because VASP's PAW files here are lighter."}, "values": {"host_band_gap_in_HSE06_eV": 4.92, "stable_charges": [2, 0, -2], "further_charges_may_be_stable": true, "transition_levels": [{"charges": "+2/0", "above_valence_band_eV": 0.99, "below_conduction_band_eV": 3.93}, {"charges": "0/-2", "above_valence_band_eV": 4.0, "below_conduction_band_eV": 0.93}], "formation_energy_with_fermi_level_at_valence_band_top_eV": {"+2": 0.12, "0": 2.11, "-1": 6.49, "-2": 10.1}, "formation_energy_with_fermi_level_in_mid_gap_eV": 2.11, "growth_for_these_energies": {"favours_the_defect": "most", "chemical_potentials_from_elements_at_0_K_eV": {"Ga": -4.17, "La": -7.53}, "in_equilibrium_with": ["solid La₃GaO₆ from the Materials Project"]}, "capture_of_a_carrier": {"charge_before": -2, "captures": "hole", "zero_phonon_line_eV": 3.61, "relaxation_energy_eV": 1.67, "mean_phonon_energy_meV": 37, "huang_rhys_factor": 44.9, "classical_barrier_to_nonradiative_capture_eV": 0.57, "emission_peak_if_radiative_eV": 1.94, "emission_width_at_300_K_eV": 0.75}}, "bader_charges": {"method": "Bader's partition of r²SCAN's density in our DFT code, on VASP's structures and spins, in units of e. They are usually much smaller than formal charges.", "by_the_cell's_charge": {"+3": {"guest": 1.88, "atom_that_it_replaces": 2.1, "nearest_neighbours": [{"element": "O", "count": 4, "mean_charge": -1.16, "in_the_perfect_crystal": -1.4}]}, "+2": {"guest": 1.89, "atom_that_it_replaces": 2.1, "nearest_neighbours": [{"element": "O", "count": 4, "mean_charge": -1.22, "in_the_perfect_crystal": -1.4}]}, "0": {"guest": 1.86, "atom_that_it_replaces": 2.1, "nearest_neighbours": [{"element": "O", "count": 4, "mean_charge": -1.39, "in_the_perfect_crystal": -1.4}]}, "−2": {"guest": 0.67, "atom_that_it_replaces": 2.1, "nearest_neighbours": [{"element": "O", "count": 2, "mean_charge": -1.39, "in_the_perfect_crystal": -1.4}]}}}, "second_code": {"method": "Our DFT code repeated the stable states in r²SCAN as single points on VASP's structures and spins, with its own PAW files and its own energies of the elements. It then searched each for a lower electronic state, with the spin free and the atoms held. The structures, the band edges, any change in a larger supercell and any hydrogen-like estimate are taken from the first calculation, so those aren't checked.", "levels_above_valence_band": {"(+2/0)": {"VASP_eV": 0.99, "dft_eV": 1.02, "difference_as_percent_of_the_gap": 0.5}, "(0/−2)": {"VASP_eV": 4.0, "dft_eV": 4.03, "difference_as_percent_of_the_gap": 0.8}}, "formation_energy_from_the_elements_in_mid_gap": {"VASP_eV": 5.6, "dft_eV": 5.46, "difference_as_percent": -2.5}, "search_by_charge": {"+3": "It found no state more than 0.05 eV lower.", "+2": "It found no state more than 0.05 eV lower.", "0": "It found no state more than 0.05 eV lower.", "−2": "It found no state more than 0.05 eV lower."}}, "g0w0": {"method": "Our DFT code ran G₀W₀ from r²SCAN, without spin–orbit coupling, on the host's own cell, with a k-mesh of 2×2×2, and on the defect's closed shells, with the supercell's 80 sites and one k-point. A closed shell's quasiparticle gives the level with the atoms held, and our own code corrects that for the cell's size, taking its charge as a point. VASP's energy of the relaxation that follows is added where an electron leaves, and subtracted where one arrives. A level that takes several electrons at once is the mean of its steps. These levels weren't converged in the cell's size or checked against measurements, and a d or f level can depend strongly on the functional from which G₀W₀ starts.", "host's_gap_eV": 5.26, "levels": {"(+2/0)": {"r²SCAN's_level_as_percent_of_HSE06's_gap": 20, "no_value_in_G₀W₀": "Some of the charge went to a band."}}}}, "HSE06": {"method": {"name": "HSE06 supercell at one k-point, with the atoms relaxed from where r²SCAN left them after a search in PBEsol, and also from where the other hybrid did, and corrected for its size, with r²SCAN's changes of energy in a larger supercell of 160 atoms", "program": "Our DFT code, after the semilocal runs in VASP 6.6.1, with our own scripts for the search, the relaxations and the size correction", "known_error": "As it's run here, against 18 measured levels of s and p elements on a site (13 in Si or Ge), this method was 0.08 eV off on average, or 9% of the gap (36% at worst), and mostly too high, where guessing mid-gap is 32% off. That passed our mark. The tests of the method as it's run here weren't blind: the calculation, and our rules for which values count, were refined after results on those cases had been seen, though nothing was fitted to them."}, "values": {"host_band_gap_eV": 4.94, "stable_charges": [2, 0, -2], "further_charges_may_be_stable": true, "transition_levels": [{"charges": "+2/0", "above_valence_band_eV": 1.2, "below_conduction_band_eV": 3.75}, {"charges": "0/-2", "above_valence_band_eV": 3.98, "below_conduction_band_eV": 0.96}]}}, "DD-RSH-CAM": {"method": {"name": "DD-RSH-CAM supercell at one k-point, with the atoms relaxed from where r²SCAN left them after a search in PBEsol, and also from where the other hybrid did, and corrected for its size, with r²SCAN's changes of energy in a larger supercell of 160 atoms", "program": "Our DFT code, after the semilocal runs in VASP 6.6.1, with our own scripts for the search, the relaxations and the size correction", "known_error": "As it's run here, against 16 measured levels of s and p elements on a site (13 in Si or Ge), this method was 0.10 eV off on average, or 10% of the gap (42% at worst), and mostly too high, where guessing mid-gap is 31% off. That passed our mark. It gave no value for 2 more. The tests of the method as it's run here weren't blind: the calculation, and our rules for which values count, were refined after results on those cases had been seen, though nothing was fitted to them."}, "values": {"host_band_gap_eV": 6.22, "stable_charges": [2, 0, -2], "further_charges_may_be_stable": true, "transition_levels": [{"charges": "+2/0", "above_valence_band_eV": 2.24, "below_conduction_band_eV": 3.98}, {"charges": "0/-2", "above_valence_band_eV": 4.95, "below_conduction_band_eV": 1.26}]}}}, "formation_energy_from_the_elements_in_mid_gap": {"about": "The guest comes from its element at 0 K, and any atom that it replaces returns to its own, so no compound limits their chemical potentials. The Fermi level is in the middle of HSE06's gap, and each method has its own lowest charge there. The elements have r²SCAN's structures and magnetic orders in each method, but for weak moments and moves worth under 0.05 eV, and any change that r²SCAN found in a larger supercell is added in each. Unless it's noted otherwise, the r²SCAN and rev-vdW-DF2 values are VASP's, shifted by our DFT code's difference from it on single points in r²SCAN. The HSE06 value comes from the same code and supercells as its levels, with no dispersion forces. The rev-vdW-DF2 value comes from single points in VASP on r²SCAN's structures and spins, at each charge within 0.5 eV of the lowest in r²SCAN. HSE06's and rev-vdW-DF2's formation energies haven't been checked against measurements. HSE06's value rests on elemental La, and a hybrid is poorly suited to a metal with partly filled d bands.", "r²SCAN": {"program": "VASP, shifted towards our DFT code", "charge": 0, "energy_eV": 5.46}, "HSE06": {"program": "our DFT code", "charge": 0, "energy_eV": 5.5, "by_charge_with_fermi_level_at_valence_band_top_eV": {"+2": 3.1, "0": 5.5, "−2": 13.47}}, "rev-vdW-DF2": {"program": "VASP, shifted towards our DFT code", "charge": 0, "energy_eV": 5.33}, "agreement": {"on_the_sign": "they agree", "spread_eV": 0.17, "spread_as_percent_of_the_mean_size": 3}}, "explaining_quantities": {"about": "These are for the first supercell, and the charges that came out stable, except those whose energy is only an estimate. Each functional relaxes from the last one's structure, and stops once it's predicted to gain under 8 meV more (16 in r²SCAN, after its first step), so distances may be a few hundredths of an Å off its own minimum, or still the last one's. One k-point can split bonds that should be equal, by as much as 6% for a soft centre in a narrow gap, and so a splitting of that size doesn't show a real distortion. A guest's move off its site may be false too. Orbitals are Kohn–Sham ones at the supercell's one k-point, which misses the band edges, and count from that functional's own valence-band top with no correction for the cell's charge, so they aren't transition levels. The nearest atoms needn't all be bonded.", "host_band_edges_on_r²SCAN's_structure_with_the_mean_potentials_aligned": {"r²SCAN": {"valence_band_top_eV": 0.0, "conduction_band_bottom_eV": 3.9}, "HSE06": {"valence_band_top_eV": -0.68, "conduction_band_bottom_eV": 4.25}}, "host_static_permittivity_in_r²SCAN_principal_values": [17.3, 17.3, 17.3], "r²SCAN": {"moments_and_shares": "within VASP's atomic spheres", "nearest_atoms_of_the_replaced_atom_Å": {"O": [2.42, 2.42, 2.42, 2.42, 2.5, 2.5]}, "by_charge": {"+3": {"is_settled": false, "nearest_atoms_Å": {"O": [1.85, 1.86, 2.02, 2.64, 3.17]}, "guest_off_its_site_Å": 0.71, "largest_move_of_a_host_atom_Å": 1.5, "the_cell's_moment_μB": 1, "moment_on_the_guest_μB": -0.01, "highest_filled_orbital": {"eV": -0.08, "percent_on_the_guest": 0}, "lowest_empty_orbital": {"eV": 0.19, "percent_on_the_guest": 0}}, "+2": {"nearest_atoms_Å": {"O": [1.88, 1.88, 1.95, 2.64, 3.31]}, "guest_off_its_site_Å": 0.62, "largest_move_of_a_host_atom_Å": 1.5, "the_cell's_moment_μB": 0, "highest_filled_orbital": {"eV": 0.0, "percent_on_the_guest": 0}, "lowest_empty_orbital": {"eV": 3.51, "percent_on_the_guest": 2}}, "0": {"nearest_atoms_Å": {"O": [1.94, 1.95, 1.95, 1.96, 3.19, 3.21]}, "guest_off_its_site_Å": 0.28, "largest_move_of_a_host_atom_Å": 0.59, "the_cell's_moment_μB": 0, "highest_filled_orbital": {"eV": 0.01, "percent_on_the_guest": 0}, "lowest_empty_orbital": {"eV": 4.06, "percent_on_the_guest": 4}}, "-2": {"nearest_atoms_Å": {"O": [2.13, 2.22, 2.82, 2.99, 3.01, 3.38]}, "guest_off_its_site_Å": 0.41, "largest_move_of_a_host_atom_Å": 0.5, "the_cell's_moment_μB": 0, "highest_filled_orbital": {"eV": 1.65, "percent_on_the_guest": 45}, "lowest_empty_orbital": {"eV": 4.2, "percent_on_the_guest": 2}}}}, "HSE06": {"moments_and_shares": "Hirshfeld's and Voronoi's, in our DFT code", "nearest_atoms_of_the_replaced_atom_Å": {"O": [2.42, 2.42, 2.42, 2.43, 2.5, 2.5]}, "by_charge": {"+4": {"is_settled": false, "nearest_atoms_Å": {"O": [1.83, 1.84, 1.96, 2.51], "La": [3.17]}, "guest_off_its_site_Å": 0.9, "largest_move_of_a_host_atom_Å": 1.8, "the_cell's_moment_μB": 0, "highest_filled_orbital": {"eV": -0.09, "percent_on_the_guest": 0}, "lowest_empty_orbital": {"eV": 4.76, "percent_on_the_guest": 1}}, "+2": {"nearest_atoms_Å": {"O": [1.88, 1.95, 2.65, 3.33]}, "guest_off_its_site_Å": 0.64, "largest_move_of_a_host_atom_Å": 1.57, "the_cell's_moment_μB": 0, "highest_filled_orbital": {"eV": 0.01, "percent_on_the_guest": 0}, "lowest_empty_orbital": {"eV": 4.79, "percent_on_the_guest": 1}}, "0": {"nearest_atoms_Å": {"O": [1.94, 1.94, 1.95, 1.95, 3.2, 3.21]}, "guest_off_its_site_Å": 0.29, "largest_move_of_a_host_atom_Å": 0.6, "the_cell's_moment_μB": 0, "highest_filled_orbital": {"eV": 0.03, "percent_on_the_guest": 0}, "lowest_empty_orbital": {"eV": 5.14, "percent_on_the_guest": 2}}, "-2": {"nearest_atoms_Å": {"O": [2.12, 2.21, 2.84, 3.01, 3.04], "La": [3.41]}, "guest_off_its_site_Å": 0.45, "largest_move_of_a_host_atom_Å": 0.51, "the_cell's_moment_μB": 0, "highest_filled_orbital": {"eV": 2.0, "percent_on_the_guest": 47}, "lowest_empty_orbital": {"eV": 5.27, "percent_on_the_guest": 2}}}}, "DD-RSH-CAM": {"moments_and_shares": "Hirshfeld's and Voronoi's, in our DFT code", "nearest_atoms_of_the_replaced_atom_Å": {"O": [2.41, 2.41, 2.43, 2.43, 2.49, 2.49]}, "by_charge": {"+4": {"is_settled": false, "nearest_atoms_Å": {"O": [1.82, 1.83, 1.86, 1.93, 2.51], "La": [3.16]}, "guest_off_its_site_Å": 0.91, "largest_move_of_a_host_atom_Å": 1.83, "the_cell's_moment_μB": 0, "highest_filled_orbital": {"eV": -0.09, "percent_on_the_guest": 0}, "lowest_empty_orbital": {"eV": 6.13, "percent_on_the_guest": 1}}, "+2": {"nearest_atoms_Å": {"O": [1.86, 1.86, 1.94, 2.64, 3.35]}, "guest_off_its_site_Å": 0.65, "largest_move_of_a_host_atom_Å": 1.63, "the_cell's_moment_μB": 0, "highest_filled_orbital": {"eV": -0.02, "percent_on_the_guest": 0}, "lowest_empty_orbital": {"eV": 6.08, "percent_on_the_guest": 1}}, "0": {"nearest_atoms_Å": {"O": [1.93, 1.93, 1.93, 1.93, 3.22, 3.22]}, "guest_off_its_site_Å": 0.3, "largest_move_of_a_host_atom_Å": 0.62, "the_cell's_moment_μB": 0, "highest_filled_orbital": {"eV": 0.03, "percent_on_the_guest": 0}, "lowest_empty_orbital": {"eV": 6.45, "percent_on_the_guest": 1}}, "-2": {"nearest_atoms_Å": {"O": [2.0, 2.08, 2.98, 3.12, 3.18], "La": [3.33]}, "guest_off_its_site_Å": 0.58, "largest_move_of_a_host_atom_Å": 0.61, "the_cell's_moment_μB": 0, "highest_filled_orbital": {"eV": 2.61, "percent_on_the_guest": 53}, "lowest_empty_orbital": {"eV": 6.54, "percent_on_the_guest": 13}}}}}, "structure": {"host": {"relaxed_in": "r²SCAN", "relaxed_by": "our DFT code", "cell": {"a": 11.379}, "sites": [["La", "8a", 0, 0, 0], ["La", "24d", 0.2789, 0, 0.25], ["O", "48e", 0.102, 0.1393, 0.6285]], "starting_structure": "a calculated one from the Materials Project"}, "defect_in_r²SCAN": {"supercell_vectors_Å": [[0.0, 0.0, -11.379], [0.0, 11.379, 0.0], [11.379, 0.0, 0.0]], "the_16_nearest_atoms_from_the_guest_by_charge_Å": {"+3, not settled": [["O", -1.01, 1.32, 0.8], ["O", 1.08, -0.99, 1.14], ["O", -1.07, -0.8, -1.32], ["O", 1.43, 0.51, -1.33], ["O", 1.9, -0.82, -1.64], ["O", 2.04, 2.14, 1.15], ["La", -2.66, 0.31, 2.5], ["La", -2.69, -2.52, -0.62], ["La", 0.1, -2.84, 2.5], ["La", 0.19, 2.87, 2.5], ["La", 0.15, -2.13, -3.17], ["La", 2.98, 0.37, 2.49], ["La", 3.02, -2.49, 0.02], ["O", -1.09, -1.13, 3.71], ["La", -2.67, 0.4, -3.15], ["La", -2.65, 3.19, -0.04]], "+2": [["O", -0.99, 0.79, 1.37], ["O", 1.05, 1.1, -1.1], ["O", -1.17, -1.16, -0.92], ["O", 1.28, -1.35, 0.58], ["O", 1.74, -1.82, -0.8], ["O", 2.1, 1.6, 2.0], ["La", 0.07, -2.72, -2.5], ["La", -2.74, -0.17, -2.53], ["La", -2.66, 2.61, 0.65], ["La", 0.08, 2.95, -2.47], ["La", 2.97, -0.16, -2.45], ["La", 0.21, 2.28, 3.17], ["La", 2.95, 2.62, 0.1], ["La", -2.7, -3.03, 0.03], ["O", -1.14, 1.26, -3.69], ["La", -2.65, -0.26, 3.17]], "0": [["O", -1.22, -1.04, -1.1], ["O", -1.22, 1.04, 1.11], ["O", 0.96, 1.16, -1.24], ["O", 0.95, -1.16, 1.25], ["O", 1.93, -1.9, -1.68], ["O", 1.95, 1.91, 1.69], ["La", 0.01, 2.51, 2.82], ["La", 0.0, -2.51, -2.83], ["La", 2.75, 0.04, 2.79], ["La", 2.75, -0.04, -2.79], ["La", 2.77, 2.79, -0.27], ["La", 2.77, -2.79, 0.27], ["La", -2.83, 0.04, -2.8], ["La", -2.83, -0.04, 2.81], ["La", -2.83, -2.81, -0.32], ["La", -2.83, 2.82, 0.32]], "-2": [["O", -1.62, 0.91, 1.04], ["O", 1.36, 1.35, 1.11], ["O", 1.2, -1.9, 1.7], ["O", 1.28, 1.4, -2.31], ["O", -1.84, -1.64, -1.73], ["O", 1.7, -2.21, -1.91], ["La", -0.27, 2.24, 2.59], ["La", 2.58, -0.28, 2.54], ["La", 2.56, 2.52, -0.67], ["La", -3.09, 2.53, 0.04], ["La", 2.55, -3.09, 0.06], ["La", -3.08, -0.31, 2.55], ["La", 2.58, -0.34, -3.08], ["La", -0.25, -2.77, -3.07], ["La", -0.25, 2.88, -3.15], ["La", -0.25, -3.47, 2.56]]}}}, "notes": {"on all the methods": ["Charges from +4 to −2 were calculated, in a supercell of 80 atoms whose images lie 11.4 Å apart. There, at one mean-value k-point, away from Γ, VASP relaxed 167 defect structures with PBEsol, and then, with r²SCAN, the best at each charge that the defect held. A relaxation stops, often at its first step in the second functional, once it is predicted to gain under 4 meV more in the first or 8 meV in the second (16 after its first step), and that gain is counted. One that runs out of steps may have up to 50 meV left. The size correction (after Kumagai and Oba) uses a static permittivity of 17.3. Of the structures in PBEsol, 84 began from random distortions on the reported site, at charges of +4, +3, +2, +1, 0, −1 and −2, and 30 of these came to no usable end. Where PBEsol left other forms near the best there, the lowest few were relaxed in r²SCAN too. Last, 15 in PBEsol began from the best structure of a nearby charge. That stage found no clearly lower state that is counted. Since the first supercell's size can decide between close structures, three more of them, at charges of +3 and −2, were relaxed in r²SCAN in a larger one too. No clearly lower state came of that. Each of two sites of La had its own search through the charges. The numbers here are for the site La2, on which the defect costs least in r²SCAN, to within 0.1 eV, in mid-gap.", "Much of the conduction-band bottom lies on La, whose 4f levels r²SCAN misplaces, so the defect's levels are less sure than usual.", "The levels on the other site are only for information, and are from r²SCAN's energies in the first supercell, counted from HSE06's valence-band top. On La1 it costs 0.30 eV more in mid-gap, and has (+3/+2) at 0.49 eV; (+2/0) at 1.09 eV; (0/−2) at 3.74 eV.", "An electron that might trap itself beside it wasn't sought.", "Only the nearest neighbours are listed, so longer bonds may be left out.", "An element's sites are numbered in the order in which the structure lists them.", "Every value leaves out spin–orbit coupling, which in r²SCAN hardly changes the host's gap.", "The host was relaxed with its symmetry kept. On a coarser k-mesh that both codes took, VASP's gap with the supercell's PAW files differs from our DFT code's in HSE06 by +0.018 eV (+0.4%), and in DD-RSH-CAM by −0.001 eV (+0.0%).", "DD-RSH-CAM's share of exact exchange comes from the electronic permittivity in r²SCAN, and wasn't made self-consistent. Fitted to the screening in the random-phase approximation on r²SCAN's bands, its inverse range is 1.35 Å⁻¹.", "The search can still miss a lower structure. In 91 settled defects of a random sample, twelve further random starting structures at each charge that they held lowered the least energy at some Fermi level by over 0.1 eV in 11, in r²SCAN's first supercell. The median of those falls was 0.4 eV (17% of the gap), and the largest 1.9 eV. Counting unstable charges too, 27 of 424 states fell by over 0.1 eV. This record's values include no such further random structures.", "To scale any error here, 0.1 eV is 2% of this crystal's gap in HSE06. The tests and other runs of ours that the methods' notes cite mostly used earlier builds of the programs."], "on r²SCAN": ["Aligned by the mean electrostatic potential, HSE06's valence-band top lies 0.67 eV below r²SCAN's, and its conduction-band bottom 0.35 eV above r²SCAN's, whose gap is 3.90 eV with the supercell's settings. Unless it is said below, a deep level stays put while those edges move, so its depth changes by that edge's shift.", "With r²SCAN, VASP also relaxed the states that are stable or nearly so in a larger supercell, of 160 atoms whose images lie 16.1 Å apart, and corrected them likewise. That changed their energies by +0.17 eV at +3, +0.08 eV at +2, +0.01 eV at +1, −0.02 eV at 0, +0.02 eV at −1 and +0.03 eV at −2. One more state was run in that cell, but at a charge of +1, not every run there finished and came to rest, so its energy is less sure. The results include those changes, while the structures and the relaxation that follows a capture are the first cell's. Any other charge takes the change of the nearest one that was repeated. Counting from the valence-band top, the first cell alone gave (+3/+2) at 0.32 eV; (+2/0) at 1.04 eV; (0/−2) at 3.97 eV. Not all of that is settled.", "The level (+2/0) takes more than one electron at once, but there the charge +1 lies 0.05 eV higher with its hole self-trapped (and its self-interaction taken out), so near that a negative U isn't shown. The level (0/−2) takes more than one electron at once (negative U), and there the charge −1 lies 0.39 eV higher.", "At a charge of 0, it has 4 O at 1.95 Å, where La had 6 O at 2.42 to 2.50 Å (of which 2 O are now 3.20 Å away), and lies 0.3 Å off the site. At a charge of −2, it has 2 O at 2.13 to 2.22 Å, where La had 6 O at 2.42 to 2.50 Å (of which 4 O are now 2.82 to 3.38 Å away), and lies 0.4 Å off the site. At a charge of +3, with one unpaired electron and 76% of the atoms' spin on three O, it has 5 O at 1.85 to 2.64 Å, where La had 6 O at 2.42 to 2.50 Å (of which 1 O is now 3.17 Å away), and lies 0.7 Å off the site, and one O atom has moved 1.5 Å towards the defect's site, and two O have formed a bond of 1.44 Å.", "At a charge of −2 the defect can capture a hole from the valence-band top, which frees 3.61 eV. The atoms then move, by 4.3 amu^½ Å in mass-weighted distance, and give 1.67 eV to phonons, so the emission peaks at 1.94 eV. Of that relaxation, 0.30 eV is the correction for the cell's size, mostly for the ions' polarisation beyond it. The motion and its forces are only those within the cell. By the forces that set off that motion, the phonons' mean energy is 37 meV, and so the Huang–Rhys factor is 45. That makes the band 0.59 eV wide at half its height in the cold, and 0.75 eV at 300 K. The two states' parabolas cross 0.57 eV up, which is the classical barrier to capture without light. Any error in HSE06's gap passes into these energies. This capture is at the level (−1/−2), 3.61 eV above the valence-band top and 1.32 eV below the conduction-band bottom. That isn't among the levels above, since the state at a charge of −1 misses being stable by 0.39 eV where it comes nearest. In that state, with one unpaired electron and 52% of the atoms' spin on one Ga, it has 3 O at 1.95 to 2.01 Å, where La had 6 O at 2.42 to 2.50 Å (of which 3 O are now 3.12 to 3.40 Å away), and lies 0.6 Å off the site. Stiff modes rule the phonons' mean energy, so the Huang–Rhys factor is a lower bound. The hole is taken from its band's edge, though by this method it first traps itself in this crystal, by 0.36 eV, which would lower the zero-phonon line by as much. In our tests of an earlier version of this method in GaN, emission peaks were 0.15 to 0.9 eV too low, or 4 to 26% of its gap.", "At a charge of +3 the last hole lies on the host, is repelled by the defect, and is bound by less than the valence-band top moves from r²SCAN to HSE06, so that charge isn't counted. Whether a charge more positive than +2 is stable isn't known, since that turns on an energy that this method can't give.", "These numbers aren't settled, and are only for information. With the Fermi level at the valence-band top, the formation energy came out at −0.11 eV at a charge of +3. Counted from the valence-band top, the runs put the level (+3/+2) at 0.23 eV.", "With the Fermi level at the valence-band top, the formation energy is 1.16 eV at a charge of +1. By these runs that charge is never stable.", "O₂ is taken as no richer than at 1000 K and 1 bar, and all else is at 0 K.", "By this method, but for the move of the valence-band top to HSE06's, the last hole at a charge of +2 is bound hardly more deeply, if at all, than one that traps itself in the perfect crystal, which gains 0.36 eV with its self-interaction avoided. So it may belong or pass to the host, and that charge may not be stable. HSE06 often makes so wide a gap too narrow, by a few tenths of an eV or, in the widest, by over 2 eV, so levels may lie further from one edge or both than is given, and one just inside the true gap may be missed. The edges' error also passes into the formation energies of charged states, and of those with a shallow or localised carrier.", "At a charge of +2, some of the holes are in a bond between the host's own O atoms. In r²SCAN the lowest such bond that we found in the perfect crystal, calculated likewise, has its own level (+2/0) 0.42 eV above the valence-band top. To move two of the defect's holes into one far away would cost 1.14 eV at +2.", "The chemical potentials rest on energies at 0 K in r²SCAN, by our DFT code, of the elements, the host and any competing phases, each relaxed within its symmetry and searched for lower magnetic states in small cells. Those phases were picked from lists of known and predicted crystals by earlier calculations and learned potentials' estimates, so one may have been missed. Unmeasured cells that seem to be only the host with a little of the guest weren't counted.", "The formation energy depends only on the difference between the two chemical potentials, and other pairs may give the same.", "The potentials depend on a compound of which our lists have no measured structure. If it isn't really so stable, the defect would usually cost less.", "Between the charges +3 and +2 this Ga's Bader charge changes by only 0.01 e, so the carriers that make that difference probably lie mostly on the host's atoms.", "Between the charges +2 and 0 this Ga's Bader charge changes by only 0.03 e, so the carriers that make that difference probably lie mostly on the host's atoms.", "This Ga has no valence electron left to give once the defect's charge is 0, so at +2 the further holes are on the host's atoms."], "on HSE06": ["Our DFT code then relaxed the perfect cell and nine of the defect's structures in HSE06, on the same lattice. The perfect cell's atoms moved by up to 0.01 Å, which gained 0.01 eV, and the defect's structures were given the same moves beforehand. The valence-band top and the gap of 4.94 eV are HSE06's by our DFT code for the crystal's own cell, whose atoms were relaxed likewise, but on a k-mesh and with its symmetry kept. That widened the gap by 0.02 eV.", "A charge of +4 isn't counted, since in r²SCAN the last carrier at +3 lies on the host, and is repelled by the defect.", "At each structure's end our DFT code searched for a lower electronic state, with the net spin free. The atoms were held in that search, so it can miss a state that is lower only once they have moved. For the states that count it found none more than 0.03 eV lower.", "At a charge of +1 the defect was also relaxed from the structure and spin that it has in DD-RSH-CAM, which gave no clearly lower state that it holds tightly.", "With r²SCAN, VASP also relaxed the states that are stable or nearly so in a larger supercell, of 160 atoms whose images lie 16.1 Å apart, and corrected them likewise. That changed their energies by +0.17 eV at +3, +0.08 eV at +2, +0.01 eV at +1, −0.02 eV at 0, +0.02 eV at −1 and +0.03 eV at −2. One more state was run in that cell, but at a charge of +1, not every run there finished and came to rest, so its energy is less sure. HSE06 wasn't run in that cell, and its energies at those charges are given the same changes. Any other charge takes the change of the nearest one that was repeated.", "As the Fermi level rises through the gap, the defect's charge seems to go from +4 to +2, then 0, then −2. (+4/+2) isn't settled, and came out 0.51 eV above the valence-band top and 4.43 eV below the conduction-band bottom. It takes more than one electron at once (negative U), and there the charge +3 lies 0.38 eV higher. (+2/0) lies 1.20 eV above the valence-band top and 3.75 eV below the conduction-band bottom. It takes more than one electron at once (negative U), and there the charge +1 lies 0.47 eV higher. (0/−2) lies 3.98 eV above the valence-band top and 0.96 eV below the conduction-band bottom. It takes more than one electron at once (negative U), and there the charge −1 lies 0.38 eV higher.", "Counting from the valence-band top, the study from r²SCAN's energies, in HSE06's gap of 4.92 eV on r²SCAN's structure, has (+3/+2) at 0.23 eV; (+2/0) at 1.00 eV; (0/−2) at 4.00 eV. Not all of that study's levels are settled.", "At a charge of 0, it has 4 O at 1.94 Å, where La had 6 O at 2.42 to 2.50 Å (of which 2 O are now 3.21 Å away), and lies 0.3 Å off the site. At a charge of −2, it has 2 O at 2.12 to 2.21 Å, where La had 6 O at 2.42 to 2.50 Å (of which 4 O are now 2.84 to 3.41 Å away), and lies 0.4 Å off the site. At a charge of +4, it has 5 O at 1.83 to 2.51 Å, where La had 6 O at 2.42 to 2.50 Å (of which 1 O is now 3.22 Å away), and lies 0.9 Å off the site, and one O atom has moved 1.8 Å off its site, and two O have formed a bond of 1.42 Å.", "The defect's own relaxation in HSE06 gained 2.20 eV at +4, 0.20 eV at +3, 0.06 eV at +2, 0.07 eV at +1, 0.04 eV at 0, 0.03 eV at −1 and 0.02 eV at −2.", "The following capture's numbers are only for information, and aren't settled, since one of its two states isn't counted as stable. At a charge of +2 the defect can capture an electron from the conduction-band bottom, which frees 3.27 eV. The atoms then move, by 4.5 amu^½ Å in mass-weighted distance, and give 2.86 eV to phonons, so the emission peaks at 0.41 eV. Of that relaxation, 0.28 eV is the correction for the cell's size, mostly for the ions' polarisation beyond it. The motion and its forces are only those within the cell. By the forces that set off that motion, the phonons' mean energy is 20 meV, and so the Huang–Rhys factor is 144. That makes the band 0.56 eV wide at half its height in the cold, and 0.93 eV at 300 K. The two states' parabolas cross 0.01 eV up, which is the classical barrier to capture without light. Any error in HSE06's gap passes into these energies. This capture is at the level (+2/+1), 1.67 eV above the valence-band top and 3.27 eV below the conduction-band bottom. That isn't among the levels above, since the state at a charge of +1 misses being stable by 0.47 eV where it comes nearest. In that state, with one unpaired electron and 93% of the atoms' spin on two O, it has 4 O at 1.90 to 1.93 Å, where La had 6 O at 2.42 to 2.50 Å (of which 2 O are now 2.84 to 3.31 Å away), and lies 0.5 Å off the site, and one O atom has moved 0.9 Å towards the defect's site.", "In the study in r²SCAN, but for the move of the valence-band top to HSE06's, the last hole at a charge of +2 is bound hardly more deeply, if at all, than one that traps itself in the perfect crystal, which gains 0.36 eV with its self-interaction avoided. So it may belong or pass to the host, and that charge may not be stable. HSE06 often makes so wide a gap too narrow, by a few tenths of an eV or, in the widest, by over 2 eV, so levels may lie further from one edge or both than is given, and one just inside the true gap may be missed.", "At a charge of +2, some of the holes are in a bond between the host's own O atoms. In HSE06 the lowest such bond that we found in the perfect crystal, calculated likewise, has its own level (+2/0) 0.59 eV above the valence-band top. To move two of the defect's holes into one far away would cost 1.22 eV at +2.", "This Ga has no valence electron left to give once the defect's charge is 0, so at +2 and +4 the further holes are on the host's atoms."], "on DD-RSH-CAM": ["Our DFT code then relaxed the perfect cell and nine of the defect's structures in DD-RSH-CAM, on the same lattice. The perfect cell's atoms moved by up to 0.01 Å, which gained 0.02 eV, and the defect's structures were given the same moves beforehand. The valence-band top and the gap of 6.22 eV are DD-RSH-CAM's by our DFT code for the crystal's own cell, whose atoms were relaxed likewise, but on a k-mesh and with its symmetry kept. That widened the gap by 0.03 eV. DD-RSH-CAM's share of exact exchange falls from 100% at short range to 25% at long range, which is the inverse of the crystal's electronic permittivity, and is half way between at 0.4 Å.", "A charge of +4 isn't counted, since in r²SCAN the last carrier at +3 lies on the host, and is repelled by the defect.", "At each structure's end our DFT code searched for a lower electronic state, with the net spin free. The atoms were held in that search, so it can miss a state that is lower only once they have moved. For the states that count it found none more than 0.03 eV lower.", "At a charge of +1 the defect was also relaxed from the structure and spin that it has in HSE06, which gave no clearly lower state that it holds tightly.", "With r²SCAN, VASP also relaxed the states that are stable or nearly so in a larger supercell, of 160 atoms whose images lie 16.1 Å apart, and corrected them likewise. That changed their energies by +0.17 eV at +3, +0.08 eV at +2, +0.01 eV at +1, −0.02 eV at 0, +0.02 eV at −1 and +0.03 eV at −2. One more state was run in that cell, but at a charge of +1, not every run there finished and came to rest, so its energy is less sure. DD-RSH-CAM wasn't run in that cell, and its energies at those charges are given the same changes. Any other charge takes the change of the nearest one that was repeated.", "As the Fermi level rises through the gap, the defect's charge seems to go from +4 to +2, then 0, then −2. (+4/+2) isn't settled, and came out 1.54 eV above the valence-band top and 4.67 eV below the conduction-band bottom. It takes more than one electron at once (negative U), and there the charge +3 lies 0.15 eV higher. (+2/0) lies 2.24 eV above the valence-band top and 3.98 eV below the conduction-band bottom. It takes more than one electron at once (negative U), and there the charge +1 lies 0.26 eV higher. (0/−2) lies 4.95 eV above the valence-band top and 1.26 eV below the conduction-band bottom. It takes more than one electron at once (negative U), and there the charge −1 lies 0.27 eV higher.", "Counting from the valence-band top, the study from r²SCAN's energies, in HSE06's gap of 4.9 eV, has (+3/+2) at 0.23 eV; (+2/0) at 1.00 eV; (0/−2) at 4.00 eV. That puts (+3/+2) 4.69 eV, (+2/0) 3.93 eV and (0/−2) 0.93 eV below HSE06's conduction-band bottom. Not all of that study's levels are settled.", "At a charge of 0, it has 4 O at 1.93 Å, where La had 6 O at 2.41 to 2.49 Å (of which 2 O are now 3.22 Å away), and lies 0.3 Å off the site. At a charge of +2, it has 5 O at 1.86 to 2.64 Å, where La had 6 O at 2.41 to 2.49 Å (of which 1 O is now 3.35 Å away), and lies 0.7 Å off the site, and one O atom has moved 1.6 Å towards the defect's site, and two O have formed a bond of 1.45 Å. At a charge of −2, it has 2 O at 2.00 to 2.08 Å, where La had 6 O at 2.41 to 2.49 Å (of which 4 O are now 2.98 to 3.55 Å away), and lies 0.6 Å off the site. At a charge of +4, it has 5 O at 1.82 to 2.51 Å, where La had 6 O at 2.41 to 2.49 Å (of which 1 O is now 3.24 Å away), and lies 0.9 Å off the site, and one O atom has moved 1.8 Å off its site, and two O have formed a bond of 1.39 Å.", "The defect's own relaxation in DD-RSH-CAM gained 3.55 eV at +4, 0.56 eV at +3, 0.12 eV at +2, 0.22 eV at +1, 0.07 eV at 0, 0.08 eV at −1 and 0.08 eV at −2.", "The following capture's numbers are only for information, and aren't settled, since one of its two states isn't counted as stable. At a charge of +2 the defect can capture an electron from the conduction-band bottom, which frees 3.72 eV. The atoms then move, by 5.9 amu^½ Å in mass-weighted distance, and give 2.95 eV to phonons, so the emission peaks at 0.77 eV. Of that relaxation, 0.28 eV is the correction for the cell's size, mostly for the ions' polarisation beyond it. The motion and its forces are only those within the cell. By the forces that set off that motion, the phonons' mean energy is 21 meV, and so the Huang–Rhys factor is 144. That makes the band 0.58 eV wide at half its height in the cold, and 0.94 eV at 300 K. The two states' parabolas cross 0.05 eV up, which is the classical barrier to capture without light. Any error in DD-RSH-CAM's gap passes into these energies. This capture is at the level (+2/+1), 2.50 eV above the valence-band top and 3.72 eV below the conduction-band bottom. That isn't among the levels above, since the state at a charge of +1 misses being stable by 0.26 eV where it comes nearest. In that state, with one unpaired electron and 89% of the atoms' spin on one O, it has 4 O at 1.86 to 1.97 Å, where La had 6 O at 2.41 to 2.49 Å (of which 2 O are now 3.14 to 3.31 Å away), and lies 0.6 Å off the site, and one O atom has moved 0.9 Å towards the defect's site.", "In the study in r²SCAN, but for the move of the valence-band top to HSE06's, the last hole at a charge of +2 is bound hardly more deeply, if at all, than one that traps itself in the perfect crystal, which gains 0.36 eV with its self-interaction avoided. So it may belong or pass to the host, and that charge may not be stable. In our tests on oxides of Zn, Cd or main-group metals, DD-RSH-CAM's gap was usually wider than the measured one, in nine of them by 0.7 eV on average. So this gap may be too wide, and levels may lie nearer one edge or both than is given.", "At a charge of +2, some of the holes are in a bond between the host's own O atoms. In DD-RSH-CAM the lowest such bond that we found in the perfect crystal, calculated likewise, has its own level (+2/0) 1.57 eV above the valence-band top. To move two of the defect's holes into one far away would cost 1.35 eV at +2.", "This Ga has no valence electron left to give once the defect's charge is 0, so at +2 and +4 the further holes are on the host's atoms."]}, "run_times": ["HSE06 single point, with a search for lower states, in our DFT code (80 atoms): 20 s on one H100.", "HSE06 relaxation, with a search for lower states, in our DFT code (80 atoms): 20 s on one H100.", "HSE06 band edges of the host in our DFT code (40 atoms): 65 s on 16 vCPUs (Intel Xeon).", "HSE06 relaxation of the host's own cell in our DFT code (40 atoms): 213 s on 8 vCPUs (Intel Xeon).", "HSE06 band edges of the host in our DFT code (40 atoms): 107 s on 8 vCPUs (AMD EPYC).", "HSE06 relaxation, with a search for lower states, in our DFT code, 9 runs (80 atoms): 734 to 7,964 s each on 8 vCPUs (AMD EPYC, Intel Xeon).", "DD-RSH-CAM single point, with a search for lower states, in our DFT code, 2 runs (80 atoms): 868 to 1,282 s each on 8 vCPUs (AMD EPYC).", "DD-RSH-CAM relaxation, with a search for lower states, in our DFT code, 11 runs (80 atoms): 792 to 12,511 s each on 8 vCPUs (AMD EPYC, Intel Xeon).", "DD-RSH-CAM band edges of the host in our DFT code (40 atoms): 56 s on 16 vCPUs (AMD EPYC).", "DD-RSH-CAM relaxation of the host's own cell in our DFT code (40 atoms): 200 s on 8 vCPUs (AMD EPYC).", "DD-RSH-CAM band edges of the host in our DFT code (40 atoms): 292 s on 8 vCPUs (Intel Xeon).", "HSE06 single point, with a search for lower states, in our DFT code (80 atoms): 754 s on 8 vCPUs (AMD EPYC).", "HSE06 single point of a reference in our DFT code, 2 runs (4 atoms): 37 to 67 s each on 8 vCPUs (AMD EPYC).", "r²SCAN single point, with a search for lower states, in our DFT code, 5 runs (80 atoms): 69 to 165 s each on 8 vCPUs (AMD EPYC).", "r²SCAN single point of a reference in our DFT code, 2 runs (4 atoms): 4 to 5 s each on 8 vCPUs (AMD EPYC).", "G₀W₀ of the host in our DFT code (40 atoms): 53 s on 16 vCPUs (AMD EPYC).", "G₀W₀ of a doped supercell in our DFT code, 2 runs (80 atoms): 208 to 258 s each on 16 vCPUs (AMD EPYC, Intel Xeon)."]}